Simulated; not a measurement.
{"formula": "Y6Au2TeSe3", "space_group": "C2/m", "property": "electric field gradients and quadrupole couplings", "method": {"name": "r²SCAN+rVV10", "program": "dft", "known_error": "These runs use's own PAW data, which differ from the ground state's."}, "notes": ["The gradients are for atoms at rest. Vzz is the tensor's principal value of largest size. A coupling is the size of eQVzz/h, for the isotope's tabulated quadrupole moment Q (Stone, IAEA, INDC(NDS)-0833, 2021). A site's number counts its element's sites in the structure's order.", "Spin–orbit coupling is left out, which can move the gradients at and beside Au and Te. In our tests it moved some heavy elements' by next to nothing, and Bi's in Bi₂Se₃ by over half."], "caution": "Some of these results are doubtful; see the notes after them.", "values": {"sites": {"Y1": {"Vzz_1e21_V_per_m2": -2.37, "asymmetry": 0.07}, "Y2": {"Vzz_1e21_V_per_m2": 4.86, "asymmetry": 0.24}, "Y3": {"Vzz_1e21_V_per_m2": -2.46, "asymmetry": 0.47}, "Au": {"Vzz_1e21_V_per_m2": -26.4, "asymmetry": 0.56, "Vzz_axis": "at 45° to its shortest bond (to Y)", "isotope": "197Au", "quadrupole_coupling_size_MHz": 350, "highest_NQR_line_MHz": 184}, "Te": {"Vzz_1e21_V_per_m2": -3.91, "asymmetry": 0.25}, "Se1": {"Vzz_1e21_V_per_m2": -2.89, "asymmetry": 0.56}, "Se2": {"Vzz_1e21_V_per_m2": -2.53, "asymmetry": 0.83}}}, "structure": {"cell": {"a": 18.485, "b": 4.04, "c": 8.51, "beta": 107.52}, "sites": [["Y", "4i", 0.1611, 0, 0.6031], ["Y", "4i", 0.176, 0, 0.1172], ["Y", "4i", 0.4896, 0, 0.728], ["Au", "4i", 0.3211, 0, 0.6317], ["Te", "2a", 0, 0, 0], ["Se", "2c", 0, 0, 0.5], ["Se", "4i", 0.3413, 0, 0.1463]], "relaxed_in": "r²SCAN+rVV10", "starting_structure": "a calculated one from the Alexandria database"}, "ground_state": {"method": "r²SCAN+rVV10", "program": "dft", "energy_above_hull_meV_per_atom": 40, "magnetic_order": "none"}, "notes_on_the_results": {"notes": ["By Löwdin's projections in the DFT code, Au's d orbitals hold 9.54 electrons, and dxy + dx²−y² − (dxz + dyz)/2 − dz² is +0.03, with z along the axis of Vzz. These counts move charge from anions to cations, so they compare only between sites with like neighbours, and to about 0.03 electron. A positive imbalance makes Vzz more positive, but uneven p orbitals, which aren't counted, often outweigh it.", "The gradient at Au is less sure than the known error says. Those of linear gold(I) were 11 to 38% too small, and those of square-planar gold(III) up to 1.9 mm/s off, most of all where the measured one is near zero.", "At Y1, Y2, Y3, Te, Se1 and Se2, a coarser mesh of k-points may change the gradient by up to a quarter, or by 0.04 × 10²¹ V/m² where it is small.", "Where the asymmetry is near 1, Vzz's sign and axis say little."]}, "run_times": {"this_property": ["r²SCAN+rVV10 single point with electric field gradients (12 atoms, 648 k-points): 76 s on 16 vCPUs (Intel Xeon).", "r²SCAN+rVV10 single point with electric field gradients on a coarser k-mesh as a check (12 atoms, 288 k-points): 1.7 min on 4 vCPUs (Intel Xeon).", "r²SCAN+rVV10 single point (12 atoms, 288 k-points): 26 s on 16 vCPUs (AMD EPYC).", "Together these used 34 vCPU-minutes."]}}